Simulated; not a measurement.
{"formula": "AuInS2", "space_group": "R-3m", "property": "Bader charges", "method": {"name": "r²SCAN, with Bader's analysis of the density", "program": "our DFT code", "known_error": "In our tests on over 100 crystals, our DFT code's and VASP's mean charges of an element differed by 0.01 e in the median, and by about 0.3 e at most, in perchlorates, where our DFT code's match a calculation with all the electrons."}, "notes": ["A Bader charge is not an oxidation state: in a salt it's usually smaller, and in an alloy it also counts how the atoms share the space.", "Our own script averages the atoms' charges, and gives any maximum of the density on a bond between two like atoms of a non-metal or metalloid to those atoms.", "The values leave out spin–orbit coupling.", "The remaining notes are on the crystal's structure and ground state.", "The gap in r²SCAN is typically 20 to 30% too narrow, by our tests."], "structure": {"cell": {"a": 3.882, "c": 21.91}, "sites": [["Au", "3a", 0, 0, 0], ["In", "3b", 0, 0, 0.5], ["S", "6c", 0, 0, 0.1042]], "relaxed_in": "r²SCAN", "starting_structure": "a calculated one from the Open Quantum Materials Database"}, "values": {"mean_charges_e": {"Au": 0.18, "In": 1.45, "S": -0.81}, "mean_basin_volumes_Å3": {"Au": 30.5, "In": 15.2, "S": 24.8}}, "ground_state": {"method": "r²SCAN", "program": "our DFT code", "energy_above_hull_meV_per_atom": 0, "magnetic_order": "none"}, "run_times": {"this_property": ["Our DFT code, r²SCAN single point with Bader charges (4 atoms, 400 k-points): 5 s on 4 vCPUs (AMD EPYC)."]}}